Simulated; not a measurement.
{"formula": "Tl2ZnCoF6", "space_group": "Fm-3m", "property": "orbital make-up of the electronic states", "method": {"name": "r²SCAN+U (U = 2.3 eV on Co), with Löwdin's projections of the states", "program": "our DFT code", "known_error": "In our tests on eleven compounds of Cr to Ni, VASP's U, which acts on other orbitals than our DFT code's, gave the d states 1 to 9 points more of the valence edge, in one made the lowest empty state another band's, and moved the d states' centre up by up to 0.4 eV and the anion's p down by up to 0.6 in the five where those were compared, while another choice of orbitals often changes a share by 10 to 60% of itself."}, "notes": ["Our DFT code projects the states on free atoms' orbitals, made orthogonal by Löwdin's method, and our own script averages over energy, so counts and shares are approximate.", "A shell's centre is the mean energy of the middle 80% of its filled states, over all its element's atoms, and its marks are the means around their 10% and 90% points. Its count includes its share of the bonds, so a formally empty shell has one too.", "What a shell has below the lowest energy that is counted, as in the 2s bands of N, O and F, is left out, so its count can be short.", "In our tests against measurement (in arXiv:1505.05245 and arXiv:2007.11150), r²SCAN put the d states of Zn and Cd 1.6 to 3.2 eV too high.", "Energies are from the valence-band top, and states are counted down to −12 eV, or −17 for Tl 6s and Zn 3d. A shell may have gaps between its marks, so its centre is a mean and needn't be a level. Weight in a distant band can pull a mark far out, and the centre too.", "The U lowers the filled states of the shell that it acts on and raises the empty ones, so these figures depend on its size.", "The shares of the highest filled and the lowest empty state are means over any states that are degenerate with them. Those within 0.3 eV can differ, since a flatter band nearby can outweigh that state.", "The rest of the states lies in shells that aren't named, such as most elements' outer s, or in no orbital, as between the atoms. Most metals' empty p shells aren't projected on, so their neighbours' counts and shares take in part of that weight.", "These states are calculated without spin–orbit coupling, which would split Tl 6p.", "The remaining notes are on the crystal's structure and ground state.", "In our tests on five chlorides and bromides, the gap in r²SCAN with a U was up to 1.5 eV too narrow. We have tested no fluoride, whose gap may be several eV too narrow.", "r²SCAN+U can choose the wrong magnetic order, or give one to a crystal that really has none.", "With a U, an order of the d orbitals can distort a crystal far more than it really does."], "caution": "The crystal's structure or ground state is in some doubt; see the notes after the results.", "values": {"filled_shells": {"Tl 6s": {"electrons_per_atom": 1.9, "centre_eV": -2.06, "lower_mark_eV": -5.3, "upper_mark_eV": -0.4}, "Tl 6p": {"electrons_per_atom": 0.5, "centre_eV": -3.73, "lower_mark_eV": -5.2, "upper_mark_eV": -1.8}, "Zn 3d": {"electrons_per_atom": 10.0, "centre_eV": -4.18, "lower_mark_eV": -5.6, "upper_mark_eV": -2.3}, "Co 3d": {"electrons_per_atom": 7.1, "centre_eV": -2.2, "lower_mark_eV": -5.2, "upper_mark_eV": -0.1}, "F 2p": {"electrons_per_atom": 5.7, "centre_eV": -3.45, "lower_mark_eV": -5.5, "upper_mark_eV": -1.7}}, "shares_within_0.3_eV_of_the_valence_band_top_percent": {"Co 3d": 69, "F 2p": 21, "Tl 6s": 9}, "shares_within_0.3_eV_of_the_conduction_band_bottom_percent": {"Co 3d": 93, "F 2p": 3, "Tl 6p": 2, "the rest": 1}, "shares_of_the_highest_filled_state_percent": {"Co 3d": 46, "F 2p": 30, "Tl 6s": 22, "Zn 3d": 1, "the rest": 1}, "shares_of_the_lowest_empty_state_percent": {"Co 3d": 94, "F 2p": 3, "Tl 6p": 2, "the rest": 1}}, "structure": {"cell": {"a": 8.259}, "sites": [["Tl", "8c", 0.25, 0.25, 0.25], ["Zn", "4a", 0, 0, 0], ["Co", "4b", 0.5, 0.5, 0.5], ["F", "24e", 0.2491, 0, 0]], "relaxed_in": "r²SCAN+U (U = 2.3 eV on Co)", "starting_structure": "a calculated one from the Alexandria database"}, "ground_state": {"method": "r²SCAN+U", "program": "our DFT code", "energy_above_hull_meV_per_atom": 2, "magnetic_order": "antiferromagnetic"}, "notes_on_the_results": {"notes": ["The remaining notes are on the crystal's structure and ground state.", "The crystal's relaxation began in space group I4/mmm with 10 atoms in the primitive cell, and ended within 0.03 Å of the higher symmetry of space group Fm-3m.", "The electrons with a U may settle in several states, and this is the lowest that a search found in this cell."]}, "run_times": {"this_property": ["Our DFT code, r²SCAN+U single point with density of states (20 atoms, 75 k-points, 700-point k-mesh for the density of states, spin-polarised): 2.3 min on 16 vCPUs (Intel Xeon)."]}}